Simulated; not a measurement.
{"kind": "a ferroelectric domain wall's energy and its barrier to moving", "material": "CuI", "phase": "wurtzite (P6₃mc), whose non-polar parent has flat hexagonal layers. That phase is assumed, and needn't be the stable one, nor switch in practice", "condition": "on its own relaxed lattice", "wall": "180° wall on (21-30), an IDB* with a kink every 2½ cells, whose step moves those kinks", "method": "Plane-wave PAW DFT at 0 K, with no applied field and no zero-point energy, in our DFT code, whose builds are named with the runs below. The main method is r²SCAN+rVV10, on whose forces the structures were relaxed. The periodic cell has 108 sites and two walls, and is 37 Å long. Its first two vectors are the single domain's, and its third was free. The two domains were joined at a plane and relaxed, from 3 starts. The learned potential PET-MAD then relaxed 15 shaken or shifted copies of one wall, and DFT tried 2 of the other forms that it found. In these soft halides the lower structures that such a search finds are mostly no single flat wall, as further rows reverse or cations leave their columns, though some are another form of one. So the wall was kept as the plain join relaxed, in every method. The step is a climbing elastic band of 9 images, on which one wall moves by 1.38 Å to its next like place, everywhere at once. PET-MAD relaxed 4 starting paths, and DFT 1 of them, with steps that the potential proposed. All that was done again in r²SCAN and PBEsol, each from its own relaxed crystal. The values in LDA and HSE06 are single points on the main method's structures, stretched to each one's own lattice, which tend to agree better than separate relaxations would. Our DFT code's energies are on a 3×2×1 k-mesh through Γ, where the relaxations had it shifted, at a cutoff of 450 eV (360 in HSE06). Its search for lower electronic states was on for each of those points, which were closed shells, without spin. A real wall moves far more easily, by small nuclei and with the help of heat.", "numerical_checks": "In a few early wurtzites and PbTiO₃, VASP's wall energies and barriers on the same structures lay within 3% of these. In 19 walls a search three times as wide changed no energy by over 0.1%, and lowered no barrier by over 3.4 mJ/m² (7%). In short cells of 17 wurtzites and PbTiO₃ the RPA's wall energies lay 3 to 14% over r²SCAN's, and its barriers within 9%. In AgI, CuI and CuBr its energies were 25 to 290% higher, and its barriers up to 41%. In nine fluorites its energies lay within 3%, but for the Pbca wall's, which were about 10 mJ/m² (35 to 71%) lower, and its barriers were up to 54% higher. In longer cells GaN's values moved by under 1%, and the energy and barrier of PbTiO₃'s 90° wall by 1.5 and 11%.", "series": ["Domain walls in CuI, on its own relaxed lattice, changing the wall", "The 180° wall on (21-30), an IDB* with a kink every 2½ cells, whose step moves those kinks, in bulk CuI that is strained across its polar axis, changing the biaxial strain", "The 180° wall on (21-30), an IDB* with a kink every 2½ cells, whose step moves those kinks, in crystals of the wurtzite family on their own lattices, changing the crystal"], "lab_check": "No measured barrier or binding energy was found, nor any directly measured wall energy, so those are unchecked. The main method met five of six marks on walls' structure and gap, which were set beforehand. At GaN's (10-10) wall one domain's Ga layers lie 7.5 pm along c from the other's N layers, against a measured 8 ± 1 (7% less), and the wall expands by 4.7 pm, against 0 ± 4, which is the miss (1.7% of the planes' spacing; Labat et al., doi:10.1021/acsnano.5b03857). That plane is lower than (11-20), as is seen. The gap there is unchanged within 0.4%, where luminescence suggests a fall of 0.55% (arXiv:1607.04036). That met its mark only barely, so small changes of a gap shouldn't be trusted. In GaN with 31% Sc, the steps between facing columns are 2% larger for the metals, and 15% smaller for N, than those imaged in a film that its authors modelled at that share (arXiv:2312.08645).", "doubts": ["Some of these results are doubtful; see the notes after them."], "wall_energy_mJ_per_m2": {"r²SCAN+rVV10": 28.4, "r²SCAN": 35.3, "PBEsol": 32.8, "LDA": 38.4, "HSE06": 77.5}, "lower_structures_that_aren't_counted": "The search, or a dip in a band, lowered the cell by 18 mJ/m² in r²SCAN+rVV10, 5 mJ/m² in r²SCAN and 21 mJ/m² in PBEsol, so the plain join is only metastable there.", "barrier_to_one_step_mJ_per_m2": {"r²SCAN+rVV10": 51.3, "r²SCAN": 44.2, "PBEsol": 55.5, "LDA": 66.2, "HSE06": 26.5}, "agreement": "The methods agree on the sign of the wall's energy, and span 63% of the largest value. The methods agree on the sign of the barrier, and span 60% of the largest value.", "frame": "The wall lies in the xy plane, with the domain A above it and B below, and a step moves it upwards, so that B grows. From the non-polar parent, A's cations are shifted against its anions towards +x, and B's towards −x, and at a 90° wall both towards +z as well. A row is a line of atoms along x.", "in_r²SCAN+rVV10": {"single_domain": {"lattice_Å": {"a": 4.211, "c": 6.956}, "change_of_polarisation_as_the_wall_passes_by_Berry_phases_µC_per_cm2": 53.3}, "expansion_across_the_wall_pm": -7, "offset_of_A's_cation_lattice_from_B's_along_x_and_y_pm": [210, -2], "rows_across_the_wall": {"columns": "element, height above the wall (Å), shift along x (Å) from the middle of its three anions in the basal plane and the two along c", "rows": ["Cu -8.7 -0.895", "Cu -7.8 -0.897", "Cu -7.4 -0.895", "Cu -6.4 -0.897", "Cu -6.0 -0.897", "Cu -5.1 -0.898", "Cu -4.6 -0.895", "Cu -3.7 -0.892", "Cu -3.2 -0.888", "Cu -2.3 -0.889", "Cu -1.8 -0.971", "Cu -0.9 -0.964", "Cu -0.5 -0.969", "Cu 0.5 0.969", "Cu 0.9 0.964", "Cu 1.8 0.971", "Cu 2.3 0.889", "Cu 3.2 0.889", "Cu 3.7 0.893", "Cu 4.6 0.895", "Cu 5.1 0.898", "Cu 6.0 0.896", "Cu 6.4 0.896", "Cu 7.4 0.896", "Cu 7.8 0.897", "Cu 8.7 0.895"]}, "bonds_and_charges": {"about": "An ion's neighbours are the counter-ions within 1.27 times the mean of its three shortest bonds.", "in_a_domain": {"Cu": {"ions_by_number_of_neighbours": {"4": 2}, "shortest_mean_longest_bond_Å": [2.583, 2.589, 2.591], "least_and_most_Bader_charge": [0.36, 0.36]}, "I": {"least_and_most_Bader_charge": [-0.36, -0.36]}}, "within_2.9_Å_of_the_wall": {"Cu": {"ions_by_number_of_neighbours": {"4": 8}, "shortest_mean_longest_bond_Å": [2.579, 2.604, 2.633], "least_and_most_Bader_charge": [0.36, 0.37]}, "I": {"least_and_most_Bader_charge": [-0.37, -0.36]}}, "the_same_at_the_top_of_the_step": {"Cu": {"ions_by_number_of_neighbours": {"3": 1, "4": 8}, "shortest_mean_longest_bond_Å": [2.507, 2.594, 2.648], "least_and_most_Bader_charge": [0.36, 0.38]}, "I": {"least_and_most_Bader_charge": [-0.42, -0.35]}}}, "step": {"wall's_area_in_the_cell_Å2": 77.5, "images'_energies_meV": [0, 32, 167, 250, 116, -44, 132, 249, 165, 28, 0], "share_of_the_step's_dipole_by_formal_charges": [0.0, 0.01, 0.1, 0.23, 0.41, 0.5, 0.6, 0.77, 0.9, 0.99, 1.0], "furthest_move": "Cu, by 2.08 Å", "order": "The cell's 2 moving rows go one after another."}}, "in_r²SCAN": {"lattice_Å": {"a": 4.244, "c": 6.998}, "change_of_polarisation_as_the_wall_passes_by_Berry_phases_µC_per_cm2": 52.3}, "in_PBEsol": {"lattice_Å": {"a": 4.187, "c": 6.9}, "change_of_polarisation_as_the_wall_passes_by_Berry_phases_µC_per_cm2": 53.7}, "band_edges": {"about": "On the k-mesh, with the potentials lined up in the middles of the domains.", "r²SCAN+rVV10": {"gap_of_a_single_domain_eV": 1.729, "gap_of_the_cell_with_walls_eV": 1.692, "shifts_of_its_valence_and_conduction_edges_eV": [-0.04, -0.07]}, "HSE06": {"gap_of_a_single_domain_eV": 2.634, "gap_of_the_cell_with_walls_eV": 2.583, "shifts_of_its_valence_and_conduction_edges_eV": [-0.03, -0.08]}}, "structure_in_r²SCAN+rVV10": {"about": "The atoms within 5.5 Å of the plane where the domains were joined, in Å.", "cell": [[6.956, 0.0, 0.0], [0.0, 11.14, 0.0], [-0.001, 3.946, 37.062]], "atoms": ["Cu -0.995 7.166 -5.021", "I 3.379 7.174 -5.018", "Cu 2.484 9.560 -4.529", "I -0.100 9.552 -4.560", "Cu -0.988 3.226 -3.671", "I 3.387 3.176 -3.635", "Cu 2.497 5.554 -3.196", "I -0.087 5.585 -3.179", "Cu -0.989 10.324 -2.247", "I 3.383 10.360 -2.234", "Cu 2.468 1.617 -1.741", "I -0.109 1.583 -1.861", "Cu -1.000 6.271 -0.823", "I 3.377 6.416 -0.912", "Cu 2.473 8.812 -0.329", "I -0.101 8.705 -0.445", "Cu 1.113 2.327 0.328", "I 3.687 2.434 0.445", "Cu 4.587 4.869 0.817", "I 0.210 4.724 0.907", "Cu 1.119 9.522 1.741", "I 3.696 9.556 1.859", "Cu 4.575 0.815 2.246", "I 0.204 0.779 2.232", "Cu 1.090 5.587 3.190", "I 3.674 5.555 3.173", "Cu 4.575 7.914 3.669", "I 0.199 7.964 3.636", "Cu 1.103 1.579 4.527", "I 3.686 1.586 4.559", "Cu 4.582 3.973 5.013", "I 0.207 3.966 5.011"]}, "notes_on_the_results": {"doubts": ["The values are those of the plain join, though the search found a lower structure in at least one functional.", "In r²SCAN+rVV10: The band passes a form that lies at least 44 meV below both its ends (15% of its height), which the values leave out.", "A barrier is its band's top over that join, and the images can step over a well. "]}, "run_times": ["r²SCAN+rVV10 relaxation of the unit cell in our DFT code, with starts or steps proposed by the learned potential PET-MAD, and its Berry phases (4 atoms): 41 s on 8 vCPUs (AMD EPYC).", "r²SCAN+rVV10 relaxations and elastic bands of a clean wall in our DFT code, with starts or steps proposed by the learned potential PET-MAD, 2 runs (108 atoms): 2,930 to 5,360 s each on 16 vCPUs (AMD EPYC, Intel Xeon).", "r²SCAN+rVV10 single points in our DFT code, with a search for lower electronic states (108 atoms): 706 s on 16 vCPUs (Intel Xeon 6975P-C).", "LDA relaxation of the unit cell in our DFT code, with starts or steps proposed by the learned potential PET-MAD, and its Berry phases (4 atoms): 45 s on 8 vCPUs (AMD EPYC).", "LDA single points in our DFT code, with a search for lower electronic states (108 atoms): 188 s on 16 vCPUs (Intel Xeon 6975P-C).", "HSE06 relaxation of the unit cell in our DFT code, with starts or steps proposed by the learned potential PET-MAD (4 atoms): 43 s on 8 vCPUs (AMD EPYC).", "HSE06 single points in our DFT code, with a search for lower electronic states (108 atoms): 91 s on one H100.", "r²SCAN relaxation of the unit cell in our DFT code, with starts or steps proposed by the learned potential PET-MAD, and its Berry phases (4 atoms): 56 s on 8 vCPUs (AMD EPYC).", "r²SCAN relaxations and elastic bands of a clean wall in our DFT code, with starts or steps proposed by the learned potential PET-MAD, 2 runs (108 atoms): 1,306 to 2,732 s each on 16 vCPUs (AMD EPYC).", "r²SCAN single points in our DFT code, with a search for lower electronic states (108 atoms): 403 s on 16 vCPUs (AMD EPYC).", "PBEsol relaxation of the unit cell in our DFT code, with starts or steps proposed by the learned potential PET-MAD, and its Berry phases (4 atoms): 56 s on 8 vCPUs (AMD EPYC).", "PBEsol relaxations and elastic bands of a clean wall in our DFT code, with starts or steps proposed by the learned potential PET-MAD, 2 runs (108 atoms): 1,559 to 4,554 s each on 16 vCPUs (AMD EPYC).", "PBEsol single points in our DFT code, with a search for lower electronic states (108 atoms): 254 s on 16 vCPUs (Intel Xeon)."]}